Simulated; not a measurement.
{"formula": "KEuMnO3", "space_group": "Cmcm", "property": "magnetic ground state among collinear orders", "method": {"name": "r²SCAN+U (U = 1.7 eV on Mn)", "program": "dft", "known_error": "On oxides and halides with a U in our tests, it told rightly whether a magnet has a net moment or is an antiferromagnet in 158 of 184, missed measured ordered moments by 0.3 μB on average, and gave an order to 10 of 11 that really have none. Its competing phases and elements may have used any of our builds. Put on one zero, their energies agreed within 0.13 meV per atom in nine of ten, but about one magnetic run in fifty ended in another state."}, "notes": ["The moments are spins alone, and a site's is that within a sphere whose radius is about 0.4 of its atom's shortest bond.", "A label such as O1 counts that element's sites, in the structure's order.", "r²SCAN puts Eu's filled 4f levels too high, which narrows the gap of a compound of divalent Eu or closes it, and its volume can be 5% too small. It also binds trivalent Eu too weakly, by about 0.6 eV for each Eu atom beyond its usual error, in our test against measurement.", "Beside the open 4f shell of trivalent Ce, Eu or Yb, the gap in r²SCAN+U usually opens at the 4f levels, and was 4 to 8 times too narrow in our tests on five oxides."], "caution": "Some of these results are doubtful; see the notes after them.", "values": {"magnetic_order": "antiferromagnetic", "kind_of_order_is_decided_in_this_method": true, "net_moment_μB_per_formula_unit": 0.0, "site_moments_μB": {"Eu": [6.09, -6.09], "Mn": [3.71, -3.71], "O1": [0.04, -0.04]}, "list_of_orders": [{"order": "the ground state's order (spins opposed in all of the Mn–Mn pairs at 3.63 Å, all at 5.01 Å, half at 6.32 Å, none of the Eu–Mn pairs at 5.97 Å and half at 5.99 Å)", "energy_meV_per_magnetic_atom": -32}, {"order": "spins opposed in all of the Mn–Mn pairs at 3.63 Å, all at 5.01 Å, half at 6.32 Å, all of the Eu–Mn pairs at 5.97 Å and half at 5.99 Å", "energy_meV_per_magnetic_atom": -32}, {"order": "spins opposed in all of the Mn–Mn pairs at 3.63 Å, none at 5.01 Å, half at 6.32 Å, half of the Eu–Mn pairs at 5.97 Å and half at 5.99 Å", "energy_meV_per_magnetic_atom": -27}, {"order": "parallel spins", "energy_meV_per_magnetic_atom": 0}, {"order": "Eu opposed to Mn (spins opposed in none of the Mn–Mn pairs at 3.63 Å, none at 5.01 Å, none at 6.32 Å, all of the Eu–Mn pairs at 5.97 Å and all at 5.99 Å)", "energy_meV_per_magnetic_atom": 17.7}]}, "structure": {"cell": {"a": 3.613, "b": 12.027, "c": 9.764}, "sites": [["K", "4c", 0, 0.2684, 0.25], ["Eu", "4a", 0, 0, 0], ["Mn", "4c", 0, 0.54, 0.25], ["O", "4c", 0, 0.9549, 0.25], ["O", "8f", 0, 0.3908, 0.5703]], "relaxed_in": "r²SCAN+U (U = 1.7 eV on Mn)", "starting_structure": "a calculated one from the Open Quantum Materials Database"}, "ground_state": {"method": "r²SCAN+U", "program": "dft", "energy_above_hull_meV_per_atom": 137}, "notes_on_the_results": {"notes": ["By their coarse meshes of k-points, the list's energies can be several meV off.", "Its Eu has a moment of about 6 μB, which marks it as trivalent, or nearly so. The real trivalent ion has no moment in its ground state, since its orbital moment, which is left out here, cancels its spin. r²SCAN+U also puts its one empty majority-spin 4f level at or just above the Fermi level, which closes any real gap or makes it far too narrow.", "Mn spins are opposed in all of the Mn–Mn pairs at 3.61 Å and in all at 4.98 Å. Eu spins are opposed in all of the Eu–Eu pairs at 3.61 Å and in none at 4.88 Å.", "This is the lowest state found from 12 collinear starts. The list's distances and energies, per Eu or Mn atom, are from rougher runs with fewer k-points, on the structure relaxed from parallel spins. With the two compared states relaxed and with the full k-points, this state lies 39 meV per Eu or Mn atom below parallel spins. The list leaves out further states, from −4.8 up.", "In its magnetic order, a distortion strains the crystal by up to 0.3% and shifts atoms by up to 0.03 Å, which is averaged out in the structure that is given. Before that averaging, Eu has 6 O (2 at 2.31, 2 at 2.36 and 2 at 2.50 Å); Mn has 4 O (2 at 1.94, 1 at 2.06 and 1 at 2.09 Å).", "The electrons with a U may settle in several states, and this is the lowest that a search found in this cell."]}}